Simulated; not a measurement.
{"formula": "Mg5MnRh6", "space_group": "Cmmm", "property": "pair of antisites", "of": {"defect": "Mg and Mn on each other's sites", "charge": 0}, "method": {"name": "r²SCAN supercell, relaxed in a fixed cell", "program": "dft", "known_error": "It wasn't checked against measurement; in our tests larger cells changed it by up to 0.52 eV, and may change it by more where the two atoms aren't neighbours or leave their sites."}, "notes": ["Two nearby atoms of unlike elements, from among Mg, Mn and Rh, were exchanged in an antiferromagnetic supercell of 96 atoms that repeats every 11.1 Å, and all atoms were relaxed in the fixed cell.", "An element's sites are numbered in the order in which the structure lists them.", "The remaining notes are on the crystal's structure and ground state.", "r²SCAN can give a metal moments that are too large, or that the real one lacks, and can choose the wrong order."], "values": {"energy_to_exchange_two_nearby_atoms_eV": 0.09}, "structure": {"cell": {"a": 4.345, "b": 13.039, "c": 6.154}, "sites": [["Mg", "2a", 0, 0, 0], ["Mg", "4i", 0, 0.3333, 0], ["Mg", "4j", 0, 0.3318, 0.5], ["Mn", "2d", 0, 0, 0.5], ["Rh", "4l", 0, 0.5, 0.2584], ["Rh", "8n", 0, 0.1634, 0.2528]], "relaxed_in": "r²SCAN", "starting_structure": "a calculated one from the Alexandria database"}, "ground_state": {"method": "r²SCAN", "program": "dft", "energy_above_hull_meV_per_atom": 0, "magnetic_order": "antiferromagnetic"}, "notes_on_the_results": {"notes": ["The cheapest pair is Mg1–Mn (3.08 Å), whose exchange takes 0.09 eV.", "The mean distance to the atoms that were nearest to each site goes from 2.67 to 2.62 Å with Mn on Mg1's site (8 Rh) and from 2.63 to 2.67 Å with Mg on Mn's site (8 Rh).", "The exchanged atoms' moments: Mn +3.7 μB, against +3.7 on its own site. Each is counted in a sphere whose size follows the atom's shortest bond, so part of a change can come from that. It has a net moment of 0.17 μB.", "A learned potential (PET-OMat) gave DFT its first guesses, and found no other low minimum by pushing the atoms around this pair, leaving aside any in which it goes back. Also relaxed: Mg3–Mn (3.09 Å), at the same energy; Mg2–Mn (4.35 Å), 0.05 eV higher. Further pairs were relaxed only with that potential, which puts Mg2–Rh1 (2.69 Å), Mg3–Rh1 (2.65 Å), Mg1–Rh1 (2.69 Å) and 7 more higher, though it can misrank them."]}, "run_times": {"this_property": ["The learned potential PET-OMat, relaxations of a supercell with an antisite pair (96 atoms, 13 defect positions): 30 s on 16 vCPUs (AMD EPYC).", "r²SCAN relaxation in a fixed cell, 5 runs (96 atoms, 16 k-points, spin-polarised): from 2.4 min to 3.6 min (both of those: 4 steps) on 16 vCPUs (AMD EPYC), summing to 14 min.", "r²SCAN single point, 7 runs (spin-polarised): from 19 s (24 atoms, 4×4×4 k-mesh) to 11 min (96 atoms, 120 k-points) on 16 vCPUs (AMD EPYC), summing to 31 min.", "r²SCAN single point (96 atoms, 120 k-points, spin-polarised): 13 min on 32 vCPUs (Intel Xeon).", "Together these used 19 vCPU-hours.", "Its runs, timed or not, include those on the perfect crystal."]}}